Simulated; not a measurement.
{"formula": "Pr2Be2SiO7", "space_group": "P-42_1m", "property": "relaxed structure and formation energy", "method": {"name": "r²SCAN", "program": "our DFT code", "known_error": "On compounds of trivalent lanthanides with 4f in the core in our tests, it missed measured volumes by 1.5% and five formation enthalpies by 0.1 eV per atom on average. Its competing phases and elements may have used any of our builds. Put on one zero, their energies agreed within 0.13 meV per atom in nine of ten, but about one magnetic run in fifty ended in another state."}, "notes": ["A learned potential took the relaxation's first steps, and DFT finished it. No distortion of lower symmetry was looked for, except any that an order of spins or orbitals brings, so the crystal may be unstable against one.", "The hull is built from a list of measured and predicted phases of these elements, in the same method. Most of those were relaxed by a learned potential and then loosely by DFT, which in a few left the potential's cell as it was.", "A label such as O1 counts that element's sites, in the structure's order.", "The formation energy is relative to double hcp Pr, hcp Be, diamond Si and O₂ molecules.", "Our list of phases has no other structure of this formula, so none was compared.", "Pr is calculated as trivalent, with its 4f electrons held in the core, so their moment and levels are left out. Its PAW file is pslibrary's, regenerated with an added f projector that was set by agreement with VASP.", "Holding 4f in the core leaves false steps in formation energy from one lanthanide to the next. In our tests against measurement, and relative to La₂O₃, the sesquioxides in plain r²SCAN are bound too weakly by 0.4 eV for each Pr, 0.25 for Nd and 0.1 for Sm, and too strongly by up to 0.1 for Tb to Er and 0.2 for Tm. Gd's and Lu's, with 4f in the valence, are 0.15 and 0.2 too weak on that scale. The steps are smaller in alloys. The energy above the hull mostly cancels these steps. A frozen 4f shell overstates the lanthanides' contraction. In our r²SCAN tests against measured cells, insulators' volumes were typically 2% too large with Pr or Nd and 1 to 2% too small with Dy to Tm, against 0.5% too large with Y, La or Lu. Pr's filled 4f level can really lie above the anions' bands, and narrow the gap greatly. Pr₂O₃'s measured optical gap is 3.9 eV (quoted by Boust et al., arXiv:2110.00400), while in our test HSE06 gave 5.3 with Pr's 4f shell frozen.", "The gap in r²SCAN is usually too narrow, unless a real 4f level lies inside it."], "structure": {"cell": {"a": 7.517, "c": 4.903}, "sites": [["Pr", "4e", 0.1609, 0.6609, 0.494], ["Be", "4e", 0.3655, 0.8655, 0.0347], ["Si", "2a", 0, 0, 0], ["O", "2c", 0, 0.5, 0.8337], ["O", "4e", 0.3594, 0.8594, 0.7139], ["O", "8f", 0.0756, 0.1643, 0.8127]], "relaxed_in": "r²SCAN", "before_relaxation": {"source": "a guess, made by putting other elements into another crystal's structure, and relaxing or resizing it with learned potentials", "space_group": "P-42_1m", "cell": {"a": 7.522, "c": 4.91}, "sites": [["Pr", "4e", 0.1608, 0.6608, 0.494], ["Be", "4e", 0.3653, 0.8653, 0.0355], ["Si", "2a", 0, 0, 0], ["O", "2c", 0, 0.5, 0.8304], ["O", "4e", 0.3595, 0.8595, 0.7128], ["O", "8f", 0.0767, 0.1643, 0.812]]}}, "values": {"formation_energy_eV_per_atom": -3.355, "energy_above_hull_meV_per_atom": 0, "band_gap_eV": 5.55, "gap_is_direct": true, "least_direct_gap_eV": 5.55, "density_g_per_cm3": 5.27, "volume_Å3_per_atom": 11.54, "magnetic_order_without_4f_moments": "none", "dimensions_of_bonding": 3, "is_polar": false, "nearest_neighbours_Å": {"Be–O": 1.57, "Si–O": 1.64, "Pr–O": 2.37}, "neighbours": {"Pr": "8 O at 2.37 to 2.71 Å", "Be": "4 O (2 at 1.57 and 2 at 1.74 Å) [BeO₄ tetrahedron, uneven bonds, angles 103 to 117°]", "Si": "4 O at 1.64 Å [SiO₄ tetrahedron]", "O1": "2 Be at 1.57 Å (131° apart) and 2 Pr at 2.39 Å", "O2": "1 Be at 1.57 Å and 3 Pr (1 at 2.37 and 2 at 2.49 Å)", "O3": "1 Si at 1.64 Å, 1 Be at 1.74 Å and 2 Pr at 2.49 and 2.71 Å"}, "shortest_distances_of_other_pairs_Å": {"Be–Be": 2.86, "Be–Si": 2.93, "Pr–Be": 3.13, "Pr–Pr": 3.42, "Pr–Si": 3.72}, "lowest_mixture_of_other_formulas": [{"formula": "Pr2SiO5", "space_group": "P2_1/c", "share_of_atoms": 0.667, "formation_energy_eV_per_atom": -3.523, "structure_is_by_analogy": true}, {"formula": "BeO", "space_group": "P6_3mc", "share_of_atoms": 0.333, "formation_energy_eV_per_atom": -2.978, "structure_is_from": "the Materials Project"}], "energy_above_that_mixture_meV_per_atom": -14}, "notes_on_the_results": {"notes": ["Through its 8 O, Pr shares a face with 1 Pr, edges with 4 Pr and 3 Be, and corners with 3 Be and 4 Si. Through its 4 O, Be shares edges with 3 Pr, and corners with 3 Pr, 1 Be (Be–O–Be 131°) and 2 Si. Through its 4 O, Si shares corners with 8 Pr and 4 Be.", "The relaxed crystal is itself among the listed phases, one built by analogy with a form of Nd₂Be₂SiO₇.", "No moments survive from a start with parallel spins.", "The band gap is direct, at Γ."]}, "run_times": {"relaxation_and_ground_state": ["The learned potential PET-OMat, first guess at the structure, which DFT may not use (24 atoms): 8 s on 4 vCPUs (AMD EPYC).", "Our DFT code, r²SCAN single point, 2 runs (24 atoms): 32 s (144 k-points) and 35 s (45 k-points, spin-polarised) on 4 vCPUs (Intel Xeon).", "Our DFT code, r²SCAN relaxation (24 atoms, 45 k-points, 6 steps): 32 s on 4 vCPUs (Intel Xeon).", "Our DFT code, r²SCAN single point with band energies (24 atoms, 45 k-points, bands at 43 k-points): 11 s on 16 vCPUs (Intel Xeon).", "Our DFT code, r²SCAN single point with band energies (24 atoms, 45 k-points, bands at 3 k-points): 15 s on 4 vCPUs (Intel Xeon).", "Together these used 11 vCPU-minutes."]}}